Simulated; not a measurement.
{"formula": "Ag2Zr(SeO3)2F2", "space_group": "Cmce", "property": "point defect", "of": {"defect": "Al on Zr's site"}, "method": {"name": "DD-RSH-CAM supercell at one k-point, with the atoms held where r²SCAN left them after a search in PBEsol, and corrected for its size", "program": "VASP 6.6.1, with our DFT code for the band gap and the permittivities, and pydefect 0.10.1 for the correction", "known_error": "Four deep acceptors' levels were 0.4 to 1.2 eV deeper than measured."}, "notes": ["Charges from +1 to −1 were calculated, in a supercell of 104 atoms whose images lie 9.7 Å apart. There, at one mean-value k-point, away from Γ, VASP relaxed eight defect structures with PBEsol, and then, with r²SCAN, the best at each charge that the defect held. A relaxation stops, often at its first step in the second functional, once it is predicted to gain under 4 meV more in the first or 8 meV in the second, and that gain is counted. One that runs out of steps may have up to 50 meV left. The size correction (after Kumagai and Oba) uses a static permittivity of 8.8 to 10.7 by axis.", "VASP then ran DD-RSH-CAM on three of the defect's structures and on the perfect cell, with the atoms held. Those are the states that were stable in r²SCAN or might become so, and the hybrid hasn't tested any other charge. The valence-band top is the perfect cell's highest level, moved by r²SCAN's step from its k-point to the true top, and the gap of 5.5 eV is DD-RSH-CAM's by our DFT code. DD-RSH-CAM's share of exact exchange falls from 100% at short range to 26% at long range, which is the inverse of the crystal's electronic permittivity, and is half way between at 0.4 Å. Where a band edge is made of d levels whose shell isn't full, DD-RSH-CAM's gap can be far too wide: by 1 to 3 eV in the monoxides from MnO to NiO (Liu et al., 2020, J. Phys.: Condens. Matter 32, 015502). In our tests it is 0.7 eV too wide in TiO₂, whose shell is empty, and in LiCoO₂, whose cobalt has no moment, it is 6.5 eV where HSE06 gives 4.2.", "Only the nearest neighbours are listed, so longer bonds may be left out.", "The remaining notes are on the crystal's structure and ground state.", "r²SCAN puts Cu's and Ag's filled d levels too high, so such a compound's gap is typically 0.8 to 1.5 eV too narrow, and can close."], "caution": "Some of these results are doubtful; see the notes after them.", "structure": {"cell": {"a": 7.404, "b": 31.432, "c": 6.29}, "sites": [["Ag", "8d", 0.2204, 0, 0], ["Ag", "8e", 0.25, 0.2328, 0.25], ["Zr", "8e", 0.25, 0.1193, 0.25], ["Se", "8f", 0, 0.0756, 0.6623], ["Se", "8f", 0, 0.182, 0.8721], ["O", "8f", 0, 0.0243, 0.7364], ["O", "8f", 0, 0.2353, 0.9161], ["O", "16g", 0.183, 0.0741, 0.491], ["O", "16g", 0.1823, 0.1685, 0.0259], ["F", "8f", 0, 0.0933, 0.1215], ["F", "8f", 0, 0.1453, 0.3869]], "relaxed_in": "r²SCAN", "starting_structure": "a measured one from the Crystallography Open Database"}, "values": {"host_band_gap_eV": 5.54, "stable_charges": [0, -1], "further_charges_may_be_stable": true, "transition_levels": [{"charges": "0/-1", "above_valence_band_eV": 1.74, "below_conduction_band_eV": 3.8}]}, "ground_state": {"method": "r²SCAN", "program": "our DFT code", "energy_above_hull_meV_per_atom": 0, "magnetic_order": "none"}, "notes_on_the_results": {"notes": ["As the Fermi level rises through the gap, the defect's charge goes from 0 to −1. (0/−1) lies 1.74 eV above the valence-band top and 3.80 eV below the conduction-band bottom. No positive state was found to be stable in the gap (but no starting structure put a second hole into the first one's distortion).", "Counting from the valence-band top, the study from r²SCAN's energies, in HSE06's gap of 3.8 eV, has (0/−1) at 1.17 eV. That puts (0/−1) 2.58 eV below HSE06's conduction-band bottom. That study's energy at a charge of 0 isn't plain r²SCAN's, whose self-interaction tends to spread a carrier. The trapped hole's energy is taken from its orbital, as calculated in the same structure without that carrier.", "At a charge of −1, it has 2 F at 1.89 to 1.93 Å and 4 O at 1.91 to 1.94 Å, where Zr had 4 O at 2.14 Å and 4 F at 2.19 Å (of which 2 F are now 2.79 Å away), and lies 0.5 Å off the site. At a charge of 0, with one unpaired electron and 52% of the atoms' spin on one Ag, it has 2 F at 1.89 Å and 4 O at 1.91 to 1.94 Å, where Zr had 4 O at 2.14 Å and 4 F at 2.19 Å (of which 2 F are now 2.84 to 2.89 Å away), and lies 0.6 Å off the site.", "At a charge of 0, DD-RSH-CAM leaves a force of 1.0 eV/Å, net of any in the perfect cell, on an atom, so that state might gain up to some tenths of an eV by relaxing. With self-interaction taken out, the study in r²SCAN traps a hole 1.17 eV from the valence-band top, at a charge of 0. Methods can differ by half an eV or more on such a carrier, even on one structure."]}, "run_times": {"this_property": ["Our DFT code, r²SCAN DFPT permittivity and Born charges with their ground state (52 atoms, 32 k-points, further k-points of its own for the field's response): 82 s on 16 vCPUs (AMD EPYC).", "Our DFT code, RPA@r²SCAN dielectric matrix at one q-point with its ground state (52 atoms, 4 k-points, 3,053 empty bands, 100 eV screening cutoff): 4.6 min on 16 vCPUs (AMD EPYC).", "Our DFT code, DD-RSH-CAM single point (52 atoms, 12 k-points): 4.3 min on 32 vCPUs (AMD EPYC).", "Our DFT code, r²SCAN single point (52 atoms, 12 k-points): 22 s on 4 vCPUs (AMD EPYC).", "Our DFT code, HSE06 single point (52 atoms, 12 k-points): 2.9 min on 32 vCPUs (AMD EPYC).", "Our DFT code, r²SCAN single point with band energies (52 atoms, 32 k-points, bands at 4 k-points): 14 s on 16 vCPUs (AMD EPYC).", "Our DFT code, r²SCAN DFPT Γ-point phonons, permittivity and Born charges with their ground state (52 atoms, 32 k-points, further k-points of its own for the field's response): 7.3 min on 16 vCPUs (AMD EPYC).", "pydefect, finite-size charge corrections, 17 runs: 2 to 5 s each on 4 vCPUs, summing to 53 s.", "Its runs, timed or not, include those on the perfect crystal, and the semilocal search for the defect's structures."]}}